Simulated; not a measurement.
{"formula": "CdCrO3", "space_group": "P-1", "property": "refractive index and optical absorption", "method": {"name": "r²SCAN+U by independent particles, moved to HSE06's gap, without excitons, local fields, phonons or spin–orbit coupling", "program": "dft", "known_error": "We have no test on magnets, and in our tests on 54 other crystals with direct gaps over 1.2 eV, it missed the refractive index measured below the gap by 3% on average."}, "notes": ["HSE06 can hold up moments and open a false gap in a compound that is really a metal, as many with one d electron or a mixed valence are.", "The onsets share the error of HSE06's gap. In our tests on 44 magnetic insulators of 3d metals, HSE06 missed the measured gap, mostly an edge of absorption, by 0.7 eV on average, and was usually too wide.", "Coordinates of k are in the reciprocal axes of the conventional cell.", "The remaining notes are on the crystal's structure and ground state.", "r²SCAN+U can choose the wrong magnetic order, or give one to a crystal that really has none.", "With a U, an order of the d orbitals can distort a crystal far more than it really does."], "caution": "Some of these results are doubtful; see the notes after them.", "structure": {"cell": {"a": 5.078, "b": 5.184, "c": 5.702, "alpha": 93.64, "beta": 113.55, "gamma": 119}, "sites": [["Cd", "2i", 0.2253, 0.3559, 0.0972], ["Cr", "2i", 0.1877, 0.8305, 0.5286], ["O", "2i", 0.0323, 0.9755, 0.7171], ["O", "2i", 0.2624, 0.5721, 0.7033], ["O", "2i", 0.329, 0.806, 0.2735]], "relaxed_in": "r²SCAN+U (U = 1 eV on Cr)", "starting_structure": "a calculated one from the Open Quantum Materials Database"}, "values": {"refractive_index_at_long_wavelengths": 2.43, "electronic_permittivity": 5.93, "refractive_index_at_589_nm": 2.93, "refractive_index_at_589_nm_by_polarisation": {"at 62° from b": 2.54, "at 41° from b": 2.8, "at 10° from a": 3.4}, "birefringence_at_long_wavelengths": 0.388, "birefringence_at_589_nm": 0.866, "abbe_number": null, "onset_of_direct_absorption_at_1_per_μm_eV": 2.09, "onset_above_band_gap_eV": 0.13, "onset_of_direct_absorption_at_10_per_μm_eV": 2.38, "direct_absorption_at_589_nm_per_μm": 1.6, "efficiency_of_an_ideal_solar_cell_0.5_μm_thick_by_direct_absorption_percent": 19.0}, "ground_state": {"method": "r²SCAN+U", "program": "dft", "energy_above_hull_meV_per_atom": 64, "magnetic_order": "ferromagnetic"}, "notes_on_the_results": {"notes": ["Every transition is moved up by 1.55 eV, which makes the least direct gap 2.09 eV, as in HSE06. The band gap in HSE06 is 1.96 eV, and without phonons nothing is absorbed between the two.", "The transition across r²SCAN+U's least direct gap, at the zone-boundary point k = (0.5, −0.5, 0), is weak: its Kane energy 2|p|²/m is 0.13 eV, as a mean over polarisations. No transition at that point up to 3.0 eV higher has a mean Kane energy of 1 eV.", "Some polarisation reaches 1 per μm at 2.09 eV, and at 2.27 eV all of them do, a spread of 0.18 eV. The first polarisation lies at 21° from a and the last at 35° from b, 89° apart.", "Up to 9 eV, the mean ε₂, smoothed by 0.1 eV, has peaks of 3.8 at 3.0 eV and 7.5 at 6.7 eV.", "Light of 589 nm lies above the direct gap, so the index there is the real part of a complex one, which we haven't tested and which can change fast with the wavelength. The mean index rises by 0.1497 from 656 to 486 nm, for an Abbe number of 12.9, which doesn't count, since the crystal absorbs at or near those wavelengths.", "Sunlight (AM1.5G) offers 15.4 mA/cm² above the band gap of 1.96 eV, of which a film 500 nm thick on a mirror, with no reflection at its front, absorbs 12.5 by direct transitions. With only the radiative loss of a perfect absorber with that gap, a film's efficiency would be 19.0%. That is as uncertain as the absorption near the edge.", "The shift exceeds the gap that it corrects, so the strength of the absorption near the edge is uncertain. Where that absorption is strong, the index is uncertain too, even at long wavelengths. In a magnet one shift for all transitions is crude, and those within an ion's own shell, which colour many such crystals, are missing.", "The remaining notes are on the crystal's structure and ground state.", "The crystal's relaxation began in space group R-3 with 10 atoms in the primitive cell, and didn't keep that symmetry.", "In our tests on oxides of tetravalent or pentavalent Cr, so narrow a gap in r²SCAN with a U was typically a quarter of HSE06's. So it may be several times too narrow, though the only one that we could set against measurement was too wide."]}, "run_times": {"this_property": ["HSE06 single point with band energies (10 atoms, 4×4×4 k-mesh, bands at 3 k-points, spin-polarised): 35 s on 16 vCPUs (Intel Xeon).", "r²SCAN+U single point with independent-particle optics (10 atoms, 392 k-points, 91 bands, k·p interpolation between the k-points, spin-polarised): 61 s on 16 vCPUs (Intel Xeon).", "r²SCAN+U single point with independent-particle optics (10 atoms, 392 k-points, 1 k-point for the optics, 24 empty bands, spin-polarised): 50 s on 16 vCPUs (Intel Xeon).", "Together these used 39 vCPU-minutes."]}}